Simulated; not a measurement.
{"property": "binding energies and charge levels of a defect pair", "host": "wurtzite ZnO", "formula": "ZnO", "space_group": "P6_3mc", "defect": "Al on a site of Zn next to a vacancy of O", "symbol": "Al_Zn–v_O", "method": "The defects' values and the gaps are calculated by DFT, and not measured. The main ones are the hybrid HSE06's, with PBE0's and r²SCAN's beside them where those were obtained. The program is the DFT code, a plane-wave PAW code, at 420 eV, with one mean-value k-point in each supercell. In every functional the cell is held at r²SCAN's lattice, and the host's sites and the distances between them are r²SCAN's. At each charge r²SCAN relaxed many starts in the small cell (sites, bonds made or broken, spins and random moves), and the best of those in the main cell. HSE06 then relaxed the best few at the charges that might be stable, with further starts where a carrier might settle on one atom. PBE0, whose gap is wider, relaxed HSE06's lowest states again. Charged cells have Kumagai and Oba's correction (Phys. Rev. B 89, 195205), by our own code, with the static permittivity. Band edges are the perfect crystal's in the same functional, a hybrid's from a coarse mesh plus r²SCAN's change to a fine one, and they aren't shifted to the measured gap. As a check of the size, r²SCAN's lowest structures were relaxed again in the large cell. There is no spin–orbit coupling, dispersion term or vibrational energy. Each run's spin is collinear and fixed. Open shells with no net spin were tried only on dangling bonds in a covalent crystal, or where some moments had turned over by themselves. Holes on separate anions were mostly tried only with parallel spins, so their net spin is undecided.", "known_error": "Against 60 measured levels of pairs, most of them in Si and none a deep one in an oxide, this method's HSE06 missed by 0.09 eV on average and by at most 0.42, so close levels or spins may be in the wrong order, and 14 of the 60 came out metastable or at or beyond a band's edge. Against 18 measured binding energies HSE06 missed by 0.21 eV on average and by at most 0.74, nearly always binding too strongly. Other functionals' values weren't checked against measurements. Levels in wide-gap oxides and nitrides are probably less sure, since they move with the share of exact exchange. The large cell moved about 95% of r²SCAN's levels and bindings by 0.09 eV or less, though it tends to move a layered host's further. Searching 61 defects again, with three times the random moves, found a lower state in HSE06 for 5 of them, by 0.2 to 0.5 eV, and at 7 of 183 stable charges.", "definitions": "The two parts are nearest neighbours of their kinds of site, and an interstitial lies beside its partner or on an atom beside it. A binding energy is the separate parts' energy less the pair's, so it's positive where they attract. At a fixed charge the parts share it in the cheapest way that their counted states allow, which may leave a hole (h⁺) or an electron (e⁻) to the crystal. At a given Fermi level each has its own stable charge, and electrons come and go at that level. A neutral defect is the lowest of its neutral state and its charged ones with their carriers given to the crystal, at the band's edge or self-trapped. Each charge has the lowest sites, shape and spin that were found for it, so a level may join states on unlike sites. Levels are thermodynamic. Stable charges, structures and unlabelled values are HSE06's. A level at or just beyond an edge is of a localised state, and may lie inside the real gap, above all where HSE06's is too narrow. Another functional's values are for the same charges, from its own valence band, and may lie outside its own gap. They're left out where no such state was obtained in it, or its lowest isn't counted. A state isn't counted if a carrier has over 30% of its weight spread on the far half of the atoms, so shallow, hydrogen-like levels are missing, and such a donor or acceptor shows as charged across the gap. Nor is one in which the host breaks down at an extreme charge, by joining its anions with more holes than the parts bring or by further atoms leaving their sites, though most that have a milder charge's shape do count, as do most pairs with v_O at +2. Such states weren't searched in full. A state's energy is its cell's less the perfect cell's, with its electrons exchanged at the valence band's top and no reservoir for its atoms. Its nearest atoms are in Å from its middle. An atom's moment is the spin in its share of the cell, which can be a neighbour's dangling bond's. A small v is a vacancy.", "notes_with_values_in_HSE06_unless_they_name_another_method": [], "band_gap_eV": {"HSE06": 2.53, "PBE0": 3.21, "r2SCAN": 1.24}, "binding_energies": {"at_fixed_charge": [{"reaction": "Al_Zn(+1) + v_O(+2) → Al_Zn–v_O(+3)", "binding_eV": {"HSE06": -1.06, "PBE0": -1.06, "r2SCAN": -1.1, "r2SCAN_in_the_large_cell": -1.14}}, {"reaction": "Al_Zn(+1) + v_O(0) → Al_Zn–v_O(+1)", "binding_eV": {"HSE06": -1.06, "PBE0": -1.06, "r2SCAN": -1.04, "r2SCAN_in_the_large_cell": -1.05}}], "by_fermi_level_in_HSE06": [{"fermi_level": "the valence band's top", "reaction": "Al_Zn(+1) + v_O(+2) → Al_Zn–v_O(+3)", "binding_eV": {"HSE06": -1.06}}, {"fermi_level": "mid-gap", "reaction": "Al_Zn(+1) + v_O(+2) → Al_Zn–v_O(+3)", "binding_eV": {"HSE06": -1.06}}, {"fermi_level": "the conduction band's bottom", "reaction": "Al_Zn(+1) + v_O(0) → Al_Zn–v_O(+1)", "binding_eV": {"HSE06": -1.06}}], "between_neutral_defects_in_HSE06": {"binding_eV": {"HSE06": -1.06}, "with_their_carriers_in_the_crystal": ["Al_Zn–v_O(+1)", "Al_Zn(+1)"]}, "further_apart_in_r2SCAN": {"charge": 3, "about": "Some pairings beyond nearest neighbours, on the nearest pair's kinds of site, each relaxed once at its spin, with no search. A negative energy means that it's bound more strongly.", "pairings": [{"sites_apart_Å": 3.23, "energy_above_the_nearest_pair_eV": {"r2SCAN": -0.3}}, {"sites_apart_Å": 3.79, "energy_above_the_nearest_pair_eV": {"r2SCAN": -0.43}}, {"sites_apart_Å": 3.79, "energy_above_the_nearest_pair_eV": {"r2SCAN": -0.42}}, {"sites_apart_Å": 4.57, "energy_above_the_nearest_pair_eV": {"r2SCAN": -0.46}}]}}, "stable_charges_in_HSE06": [3, 1], "charge_transition_levels": [{"transition": "(+3/+1)", "above_valence_band_eV": {"HSE06": 1.63, "PBE0": 2.0, "r2SCAN": 0.65, "r2SCAN_in_the_large_cell": 0.62}, "below_conduction_band_in_HSE06_eV": 0.91}], "levels_of_metastable_charges_between": [{"transition": "(+3/+2)", "above_valence_band_eV": {"HSE06": 1.84, "r2SCAN": 0.88}, "below_conduction_band_in_HSE06_eV": 0.69}, {"transition": "(+2/+1)", "above_valence_band_eV": {"HSE06": 1.41, "r2SCAN": 0.41}, "below_conduction_band_in_HSE06_eV": 1.13}], "parts_alone": {"Al_Zn": {"stable_charges_in_HSE06": [1], "charge_transition_levels": []}, "v_O": {"stable_charges_in_HSE06": [2, 0], "charge_transition_levels": [{"transition": "(+2/0)", "above_valence_band_eV": {"HSE06": 1.63, "PBE0": 2.0, "r2SCAN": 0.67, "r2SCAN_in_the_large_cell": 0.66}, "below_conduction_band_in_HSE06_eV": 0.9}], "levels_of_metastable_charges_between": [{"transition": "(+2/+1)", "above_valence_band_eV": {"HSE06": 1.9, "PBE0": 2.27, "r2SCAN": 0.96, "r2SCAN_in_the_large_cell": 0.95}, "below_conduction_band_in_HSE06_eV": 0.63}, {"transition": "(+1/0)", "above_valence_band_eV": {"HSE06": 1.36, "PBE0": 1.73, "r2SCAN": 0.39, "r2SCAN_in_the_large_cell": 0.38}, "below_conduction_band_in_HSE06_eV": 1.17}]}}, "states": [{"method": "HSE06", "charge": 3, "stable_for_fermi_levels_eV": [0.0, 1.63], "net_spin_μB": 0, "structure": "One Al lies 0.92 Å from a 4-fold site of Zn, with 4 O at 1.76 to 1.84 Å and 3 Zn at 2.71 to 2.72 Å. A 4-fold site of O is empty, 2.90 Å from the Al. Of the host's other atoms, these have drawn apart: O–Zn from 1.98 to 2.64 Å.", "energy_eV": {"HSE06": 3341.64}, "of_which_Kumagai_Oba_correction_eV": 1.232, "nearest_atoms": ["Al 0.00 0.00 -1.45", "O -1.50 -0.87 -1.14", "O 1.50 -0.87 -1.14", "O 0.00 1.73 -1.14", "O 0.00 0.00 -3.29", "Zn -1.97 -1.15 2.23", "Zn 1.97 -1.15 2.23", "Zn 0.00 2.30 2.24", "Zn 0.00 2.02 -3.26", "Zn 1.76 -1.01 -3.26", "Zn -1.75 -1.01 -3.26"]}, {"method": "HSE06", "charge": 2, "stable_for_fermi_levels_eV": null, "net_spin_μB": 1, "structure": "One Al lies 0.92 Å from a 4-fold site of Zn, with 4 O at 1.76 to 1.86 Å and 3 Zn at 2.72 Å. A 4-fold site of O is empty, 2.90 Å from the Al. Of the host's other atoms, these have drawn apart: O–Zn from 1.98 to 2.63 Å. Its largest moments, in μB, are 0.20 on Zn, 0.20 on Zn and 0.20 on Zn.", "energy_eV": {"HSE06": 3343.485}, "of_which_Kumagai_Oba_correction_eV": 0.538}, {"method": "HSE06", "charge": 1, "stable_for_fermi_levels_eV": [1.63, 2.53], "net_spin_μB": 0, "structure": "One Al lies 0.91 Å from a 4-fold site of Zn, with 4 O at 1.76 to 1.87 Å and 3 Zn at 2.73 Å. A 4-fold site of O is empty, 2.89 Å from the Al. Of the host's other atoms, these have drawn apart: O–Zn from 1.98 to 2.62 Å.", "energy_eV": {"HSE06": 3344.891}, "of_which_Kumagai_Oba_correction_eV": 0.125, "nearest_atoms": ["Al 0.00 0.00 -1.44", "Zn -1.36 -0.79 2.04", "Zn 1.36 -0.79 2.04", "Zn 0.00 1.58 2.05", "O 0.00 1.74 -1.19", "O -1.51 -0.87 -1.20", "O 1.51 -0.87 -1.20", "O 0.00 0.00 -3.32", "Zn 0.00 2.03 -3.26", "Zn 1.76 -1.02 -3.27", "Zn -1.76 -1.02 -3.27"], "next_state_found": {"method": "HSE06", "higher_by_eV": {"HSE06": 0.11}, "net_spin_μB": 0, "structure": "One Al lies on a 4-fold site of Zn, with 3 O at 1.76 to 1.77 Å. A 4-fold site of O is empty, 2.04 Å from the Al."}}], "search": {"charges_tried": [-1, 0, 1, 2, 3], "r2SCAN_relaxations_in_the_small_cell": 257, "r2SCAN_relaxations_in_the_main_cell": 23, "HSE06_relaxations": 7}, "host_crystal": {"lattice": "relaxed in r²SCAN", "primitive_cell_Å": ["3.2351 0.0000 0.0000", "-1.6176 2.8017 0.0000", "0.0000 0.0000 5.2112"], "atoms_Å": ["Zn 0.0000 1.8678 5.2096", "Zn 1.6176 0.9339 2.6040", "O 0.0000 1.8678 1.9767", "O 1.6176 0.9339 4.5823"], "static_permittivity_in_r2SCAN_xx_yy_zz": [8.8, 8.8, 9.7], "supercells": {"small": {"atoms": 72, "nearest_image_Å": 10}, "main": {"atoms": 140, "nearest_image_Å": 12.4, "matrix": [[2, 4, -1], [1, -3, -1], [-4, -3, -1]], "k_point": [0.23, -0.23, 0.25]}, "large": {"atoms": 280, "nearest_image_Å": 16}}}, "run_times": ["search of many r²SCAN relaxations, four at a time, in the small cell, 10 runs (71 to 72 atoms): 296 to 1,260 s each on 16 vCPUs (AMD EPYC).", "r²SCAN relaxation, in the main cell, 29 runs: 40 to 178 s each on 8 vCPUs (AMD EPYC, Intel Xeon).", "HSE06 band edges, in the primitive cell (4 atoms): 8 s on 32 vCPUs (AMD EPYC).", "r²SCAN band edges, in the primitive cell, 2 runs (4 atoms): 5 to 10 s each on 32 vCPUs (AMD EPYC).", "HSE06 relaxation, in the main cell, 8 runs: 5 to 12 s each on one H100.", "r²SCAN relaxation, in the large cell: 57 s on 32 vCPUs (AMD EPYC).", "r²SCAN relaxation, in the large cell, 2 runs: 6 s each on one H100.", "PBE0 relaxation, in the main cell, 3 runs: 5 to 6 s each on one H100.", "PBE0 band edges, in the primitive cell (4 atoms): 7 s on 32 vCPUs (AMD EPYC)."]}